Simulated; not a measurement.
{"material": "Pm-3n V₃Ge(100) on C2/m NbSb₂(001)", "family": "joints between two conductors", "design": {"substrate": "NbSb2", "film": "V3Ge", "fit": 1}, "method": "One abrupt interface between two stoichiometric slabs in vacuum, at 0 K, with the film strained to the substrate. Indices are on the axes of each space group's standard setting. Each crystal was relaxed beforehand in r²SCAN+rVV10 in VASP. The learned potential PET-MAD ranked its faces and endings, and with D3 chose the arrangement, and but for magnetic metals and some other magnets set the film's thinning and inner displacements and each slab's far face, which DFT holds as they are. r²SCAN+rVV10 in our DFT code (PAW, 480 eV, dipole correction) relaxed up to 6 Å on each side of the interface, and the same atoms of each slab alone, for up to three pairs of endings. The values are those of the pair with the highest work of separation less the cost of its two cuts, which is the potential's less what the bare slabs gain in DFT.", "check_against_measurements": {"summary": "The works were compared with published values for 30 pairs. The 6 pairs of solid elements, whose values rest on estimated surface energies, were 0.27 J/m² off (root mean square), but the 24 of a metal on a carbide, nitride or boride, mostly measured as liquid drops and then raised by 28% (the median by which the solid metals' calculated surface energies exceed their liquids' measured surface tensions), were 1.3 J/m² too high on average, and their differences hardly beat predicting none (1.15 against 1.26 J/m²). The work functions of 41 faces, nearly all of elements, were 0.31 eV off, and 0.11 eV too low on average. Works between other compounds, and the distance, are unchecked. About a fifth of the library was added after this comparison: most of its magnets, ordered alloys and semimetals, every crystal of over 24 atoms, and those with Pr, Nd or a noble gas.", "properties": {"work of separation": {"bar": "missed, with an error in a change of 1.18 J/m², against a bar of 0.45 and 1.44 for predicting no change", "least_change_taken_as_resolved": "1.45 J/m²"}, "contact potential": {"bar": "missed, with an error in a change of 0.41 eV, against a bar of 0.30 and 0.82 for predicting no change", "least_change_taken_as_resolved": "0.45 eV"}}}, "warnings": ["V₃Ge is taken to have no magnetic order, and so has no spin here, whether or not r²SCAN would give it a moment.", "Nothing tests how far the two crystals would react in time, or whether this interface could be grown. Other faces, endings or oxygen contents can give very different values."], "caution": "Some of these results are doubtful; see the notes after them.", "substrate": {"formula": "NbSb2", "space_group": "C2/m", "lattice_lengths_A": [10.262, 3.658, 8.371], "face": "(001)", "cells_in_the_ending": 1, "outer_planes_before_relaxing": "Nb, Sb at 0.6 Å, Sb at 2.2 Å, Nb at 2.8 Å", "on_the_relaxed_bare_face": "each element's outermost atom lies at a depth of 0.0 Å for Sb and 0.1 Å for Nb", "bare_work_function_eV": 3.74}, "film": {"formula": "V3Ge", "space_group": "Pm-3n", "lattice_lengths_A": [4.73, 4.73, 4.73], "face": "(100)", "cells_in_the_ending": 1, "outer_planes_before_relaxing": "V, V₂Ge at 1.2 Å, V at 2.4 Å", "on_the_relaxed_bare_face": "each element's outermost atom lies at a depth of 0.0 Å for V and 1.0 Å for Ge", "note": "The lattice lengths are the unstrained crystal's, and the bare levels the strained film's.", "bare_work_function_eV": 3.76}, "fit": "5 cells of V₃Ge(100) on 6 of NbSb₂(001), with [02-1] along [100], in 112.6 Å² and 172 atoms; the film is strained by +3.8% and −3.0% in the plane and +0.0% along its normal", "values": {"work_of_separation_J_per_m2": 3.5, "shortest_distance_across_A": 2.48, "contact_potential_eV": 0.03}, "standard_errors": {}, "definitions": {"work_of_separation_J_per_m2": "The energy to part the interface into two relaxed slabs, with the film still strained.", "shortest_distance_across_A": "The shortest distance between an atom of the substrate and one of the film.", "contact_potential_eV": "The film's work function less the substrate's, on the bare faces that join."}, "search": ["the learned potential PET-MAD, with D3's dispersion, relaxed 48 placings of 6 pairs of endings, and has a work of separation of 3.76 J/m² for this one", "NbSb₂ ends, before relaxing and in one cell of its face, in Nb, Sb at 0.6 Å, Sb at 2.2 Å, Nb at 2.8 Å", "V₃Ge ends, before relaxing and in one cell of its face, in V, V₂Ge at 1.2 Å, V at 2.4 Å"], "other_endings": ["in the same DFT with V₃Ge ending in V₂Ge, V at 1.2 Å, V₂Ge at 2.4 Å, which ranks 0.14 J/m² behind: contact potential +0.55 eV and work of separation 3.29 J/m², with a bare work function of 4.28 eV for V₃Ge and V–Nb nearest across (its joined cell's furthest atom, of V, moved 0.32 Å)", "in the same DFT with NbSb₂ ending in Sb, Nb at 2.0 Å, Sb at 2.6 Å, which ranks 0.86 J/m² behind: contact potential −0.91 eV and work of separation 2.61 J/m², with a bare work function of 4.67 eV for NbSb₂ and V–Sb nearest across (its joined cell's furthest atom, of Sb, moved 1.55 Å; less sure, for a rearranged joined cell and a rearranged bare slab)"], "bonding": "shortest distance across 2.48 Å (V–Nb, the film's atom first); contacts within 1.17 times their covalent radii and 0.7 Å of both atoms' shortest: V–Nb 16.0 per nm² at 2.48–3.16 Å, V–Sb 16.0 per nm² at 2.55–3.17 Å, Ge–Nb 3.6 per nm² at 2.64–2.90 Å", "structure": {"cell_A": [[0.0, 10.262, 0.0], [-10.974, 0.0, 0.0], [0.0, 0.0, 38.4]], "symbols": "Sb Sb Nb Sb Sb Nb Sb Sb Nb Sb Sb Nb Sb Sb Nb Sb Sb Nb Sb Sb Nb Sb Sb Nb Sb Sb Nb Sb Sb Nb Sb Sb Nb Sb Sb Nb Sb Sb Nb Sb Sb Nb Sb Sb Nb Sb Sb Nb Sb Sb Nb Sb Sb Nb Sb Sb Nb Sb Sb Nb Sb Sb Nb Sb Sb Nb Sb Sb Nb Sb Sb Nb V V Ge V V V Ge V V V Ge V V V Ge V V V Ge V V V Ge V V V Ge V V V Ge V V V Ge V V V Ge V V V Ge V V V Ge V V V Ge V V V Ge V V V Ge V V V Ge V V V Ge V V V Ge V V V Ge V V V Ge V V V Ge V V V Ge V V V Ge V V V Ge V V V Ge V", "substrate_atoms": 72, "positions_from_the_learned_potential_A": [[-7.32, 5.7, 6.99], [-5.49, 7.87, 7.7], [-7.32, 6.86, 9.68], [-7.32, 9.79, 10.23], [-5.49, 7.51, 11.86], [-7.32, 5.31, 12.44], [-7.32, 9.54, 14.43], [-7.32, 6.79, 14.94], [-5.49, 5.89, 17.01], [-5.52, 8.78, 17.62], [-7.76, 6.77, 19.35], [-7.67, 9.61, 19.58], [-5.49, 0.57, 6.99], [-3.66, 2.74, 7.7], [-5.49, 1.73, 9.68], [-5.49, 4.66, 10.23], [-3.66, 2.38, 11.86], [-5.49, 0.18, 12.44], [-5.49, 4.41, 14.43], [-5.49, 1.66, 14.94], [-3.7, 0.78, 16.98], [-3.7, 3.7, 17.75], [-5.31, 1.24, 19.42], [-5.84, 4.81, 19.77], [-3.66, 5.7, 6.99], [-1.83, 7.87, 7.7], [-3.66, 6.86, 9.68], [-3.66, 9.79, 10.23], [-1.83, 7.51, 11.86], [-3.66, 5.31, 12.44], [-3.66, 9.54, 14.43], [-3.66, 6.79, 14.94], [-1.91, 5.86, 16.89], [-1.78, 8.83, 17.28], [-3.45, 6.52, 19.36], [-3.35, 9.39, 19.53], [-1.83, 0.57, 6.99], [-0.0, 2.74, 7.7], [-1.83, 1.73, 9.68], [-1.83, 4.66, 10.23], [-10.97, 2.38, 11.86], [-1.83, 0.18, 12.44], [-1.83, 4.41, 14.43], [-1.83, 1.66, 14.94], [-10.96, 0.76, 16.86], [-10.96, 3.7, 17.21], [-1.74, 1.51, 18.97], [-1.35, 4.3, 19.68], [-0.0, 5.7, 6.99], [-9.15, 7.87, 7.7], [-10.97, 6.86, 9.68], [-10.97, 9.79, 10.23], [-9.14, 7.51, 11.86], [-10.97, 5.31, 12.44], [-10.97, 9.54, 14.43], [-10.97, 6.79, 14.94], [-9.08, 5.88, 16.88], [-9.14, 8.85, 17.25], [-0.07, 6.64, 18.74], [-10.87, 9.28, 19.59], [-9.15, 0.57, 6.99], [-7.32, 2.74, 7.7], [-9.14, 1.73, 9.68], [-9.14, 4.66, 10.23], [-7.32, 2.38, 11.86], [-9.14, 0.18, 12.44], [-9.14, 4.41, 14.43], [-9.14, 1.66, 14.94], [-7.28, 0.79, 17.02], [-7.31, 3.67, 17.56], [-9.46, 1.43, 19.17], [-9.38, 4.28, 19.58], [-7.52, 6.32, 31.34], [-6.23, 4.01, 31.34], [-4.68, 6.19, 31.41], [-5.78, 8.25, 30.37], [-5.78, 5.71, 29.08], [-3.57, 6.67, 29.08], [-7.97, 7.22, 29.01], [-5.78, 8.24, 27.95], [-7.39, 6.19, 26.73], [-6.36, 4.14, 26.73], [-4.67, 6.19, 26.73], [-5.78, 8.24, 25.51], [-5.79, 5.71, 24.42], [-3.58, 6.67, 24.38], [-7.94, 7.24, 24.33], [-5.77, 8.23, 23.07], [-7.43, 6.17, 22.0], [-6.36, 4.1, 22.2], [-4.76, 6.13, 22.09], [-5.65, 8.12, 20.57], [-3.13, 8.38, 31.34], [-1.84, 6.06, 31.34], [-0.29, 8.25, 31.41], [-1.39, 0.04, 30.37], [-1.4, 7.76, 29.08], [-10.15, 8.73, 29.08], [-3.58, 9.27, 29.01], [-1.39, 0.03, 27.95], [-3.0, 8.25, 26.73], [-1.97, 6.19, 26.73], [-0.28, 8.24, 26.73], [-1.37, 0.04, 25.51], [-1.41, 7.76, 24.41], [-10.14, 8.75, 24.39], [-3.62, 9.25, 24.38], [-1.41, 0.07, 23.27], [-3.09, 8.2, 22.01], [-1.99, 6.08, 22.05], [-0.33, 8.26, 22.1], [-1.57, 10.25, 21.15], [-5.33, 2.22, 31.34], [-4.04, 10.17, 31.34], [-2.49, 2.09, 31.41], [-3.58, 4.14, 30.37], [-3.59, 1.61, 29.08], [-1.38, 2.57, 29.08], [-5.78, 3.11, 29.01], [-3.58, 4.14, 27.95], [-5.19, 2.09, 26.73], [-4.16, 0.03, 26.73], [-2.48, 2.09, 26.73], [-3.58, 4.14, 25.55], [-3.6, 1.59, 24.42], [-1.37, 2.58, 24.43], [-5.77, 3.09, 24.43], [-3.57, 4.16, 23.24], [-5.16, 2.19, 22.02], [-4.15, 0.01, 22.01], [-2.47, 2.18, 22.12], [-3.62, 4.1, 20.84], [-0.94, 4.27, 31.34], [-10.62, 1.96, 31.34], [-9.07, 4.14, 31.41], [-10.16, 6.19, 30.37], [-10.17, 3.66, 29.08], [-7.96, 4.62, 29.08], [-1.39, 5.16, 29.01], [-10.16, 6.19, 27.95], [-0.8, 4.14, 26.73], [-10.75, 2.08, 26.73], [-9.06, 4.14, 26.73], [-10.14, 6.2, 25.54], [-10.17, 3.64, 24.42], [-7.94, 4.63, 24.44], [-1.4, 5.18, 24.43], [-10.17, 6.22, 23.28], [-0.7, 4.18, 22.16], [-10.71, 2.12, 21.79], [-9.02, 4.11, 22.17], [-10.15, 6.22, 21.1], [-9.72, 0.17, 31.34], [-8.42, 8.11, 31.34], [-6.88, 0.04, 31.41], [-7.97, 2.09, 30.37], [-7.98, 9.82, 29.08], [-5.76, 0.52, 29.08], [-10.17, 1.06, 29.01], [-7.97, 2.08, 27.95], [-9.58, 0.04, 26.73], [-8.55, 8.24, 26.73], [-6.87, 0.03, 26.73], [-7.99, 2.07, 25.52], [-7.97, 9.82, 24.34], [-5.78, 0.5, 24.34], [-10.15, 1.08, 24.3], [-7.95, 2.05, 23.13], [-9.55, 0.1, 21.85], [-8.56, 8.26, 21.88], [-6.85, 0.02, 22.03], [-7.51, 2.3, 20.72]], "relaxed_positions_A": [[-7.32, 5.7, 6.99], [-5.49, 7.87, 7.7], [-7.32, 6.86, 9.68], [-7.32, 9.79, 10.23], [-5.49, 7.51, 11.86], [-7.32, 5.31, 12.44], [-7.32, 9.54, 14.43], [-7.32, 6.79, 14.94], [-5.48, 5.91, 17.01], [-5.53, 8.84, 17.63], [-7.76, 6.8, 19.34], [-7.65, 9.63, 19.64], [-5.49, 0.57, 6.99], [-3.66, 2.74, 7.7], [-5.49, 1.73, 9.68], [-5.49, 4.66, 10.23], [-3.66, 2.38, 11.86], [-5.49, 0.18, 12.44], [-5.49, 4.41, 14.43], [-5.49, 1.66, 14.94], [-3.69, 0.77, 16.99], [-3.7, 3.7, 17.77], [-5.33, 1.3, 19.46], [-5.87, 4.83, 19.8], [-3.66, 5.7, 6.99], [-1.83, 7.87, 7.7], [-3.66, 6.86, 9.68], [-3.66, 9.79, 10.23], [-1.83, 7.51, 11.86], [-3.66, 5.31, 12.44], [-3.66, 9.54, 14.43], [-3.66, 6.79, 14.94], [-1.89, 5.85, 16.89], [-1.77, 8.82, 17.34], [-3.5, 6.51, 19.4], [-3.4, 9.41, 19.57], [-1.83, 0.57, 6.99], [-0.0, 2.74, 7.7], [-1.83, 1.73, 9.68], [-1.83, 4.66, 10.23], [-10.97, 2.38, 11.86], [-1.83, 0.18, 12.44], [-1.83, 4.41, 14.43], [-1.83, 1.66, 14.94], [-10.96, 0.75, 16.86], [-10.94, 3.7, 17.25], [-1.73, 1.5, 18.99], [-1.42, 4.31, 19.67], [-0.0, 5.7, 6.99], [-9.15, 7.87, 7.7], [-10.97, 6.86, 9.68], [-10.97, 9.79, 10.23], [-9.14, 7.51, 11.86], [-10.97, 5.31, 12.44], [-10.97, 9.54, 14.43], [-10.97, 6.79, 14.94], [-9.11, 5.88, 16.88], [-9.13, 8.85, 17.3], [-0.08, 6.62, 18.77], [-10.83, 9.29, 19.65], [-9.15, 0.57, 6.99], [-7.32, 2.74, 7.7], [-9.14, 1.73, 9.68], [-9.14, 4.66, 10.23], [-7.32, 2.38, 11.86], [-9.14, 0.18, 12.44], [-9.14, 4.41, 14.43], [-9.14, 1.66, 14.94], [-7.31, 0.8, 17.01], [-7.31, 3.71, 17.53], [-9.42, 1.46, 19.15], [-9.31, 4.29, 19.6], [-7.55, 6.35, 31.42], [-6.26, 4.03, 31.42], [-4.71, 6.22, 31.49], [-5.81, 8.27, 30.44], [-5.82, 5.73, 29.15], [-3.6, 6.69, 29.16], [-8.0, 7.24, 29.08], [-5.81, 8.26, 28.03], [-7.42, 6.22, 26.8], [-6.39, 4.16, 26.8], [-4.7, 6.21, 26.8], [-5.8, 8.27, 25.58], [-5.81, 5.75, 24.48], [-3.61, 6.68, 24.44], [-7.98, 7.26, 24.4], [-5.78, 8.24, 23.13], [-7.46, 6.21, 22.04], [-6.4, 4.11, 22.24], [-4.77, 6.13, 22.14], [-5.68, 8.1, 20.58], [-3.16, 8.4, 31.42], [-1.87, 6.08, 31.42], [-0.32, 8.27, 31.49], [-1.42, 0.06, 30.44], [-1.43, 7.78, 29.15], [-10.18, 8.75, 29.16], [-3.61, 9.29, 29.08], [-1.42, 0.05, 28.03], [-3.03, 8.27, 26.8], [-2.0, 6.21, 26.8], [-0.32, 8.26, 26.8], [-1.42, 0.05, 25.58], [-1.44, 7.79, 24.47], [-10.18, 8.75, 24.46], [-3.64, 9.27, 24.43], [-1.46, 0.08, 23.33], [-3.09, 8.22, 22.04], [-1.99, 6.07, 22.09], [-0.35, 8.25, 22.15], [-1.58, 10.26, 21.15], [-5.36, 2.24, 31.42], [-4.07, 10.19, 31.42], [-2.52, 2.11, 31.49], [-3.61, 4.16, 30.44], [-3.62, 1.63, 29.15], [-1.41, 2.59, 29.16], [-5.81, 3.13, 29.08], [-3.61, 4.16, 28.03], [-5.22, 2.11, 26.8], [-4.19, 0.05, 26.8], [-2.51, 2.11, 26.8], [-3.6, 4.16, 25.63], [-3.61, 1.63, 24.48], [-1.41, 2.59, 24.48], [-5.79, 3.12, 24.5], [-3.58, 4.16, 23.29], [-5.21, 2.21, 22.1], [-4.2, 0.02, 22.04], [-2.52, 2.17, 22.16], [-3.67, 4.08, 20.79], [-0.97, 4.29, 31.42], [-10.65, 1.98, 31.42], [-9.1, 4.16, 31.49], [-10.19, 6.22, 30.44], [-10.2, 3.68, 29.15], [-7.99, 4.64, 29.16], [-1.42, 5.19, 29.08], [-10.19, 6.21, 28.03], [-0.83, 4.16, 26.8], [-10.78, 2.1, 26.8], [-9.09, 4.16, 26.8], [-10.18, 6.23, 25.62], [-10.2, 3.67, 24.48], [-7.98, 4.65, 24.49], [-1.43, 5.19, 24.49], [-10.22, 6.22, 23.32], [-0.73, 4.19, 22.21], [-10.75, 2.12, 21.87], [-9.07, 4.13, 22.22], [-10.11, 6.22, 21.1], [-9.75, 0.19, 31.42], [-8.45, 8.14, 31.42], [-6.91, 0.06, 31.49], [-8.0, 2.11, 30.44], [-8.01, 9.84, 29.15], [-5.79, 0.54, 29.16], [-10.2, 1.08, 29.08], [-8.0, 2.11, 28.03], [-9.61, 0.06, 26.8], [-8.58, 8.26, 26.8], [-6.9, 0.06, 26.8], [-8.01, 2.1, 25.61], [-8.0, 9.85, 24.44], [-5.8, 0.52, 24.43], [-10.18, 1.09, 24.39], [-7.99, 2.08, 23.21], [-9.54, 0.13, 21.98], [-8.6, 8.27, 21.93], [-6.88, 0.04, 22.13], [-7.57, 2.28, 20.85]], "largest_force_eV_per_A": 0.058}, "notes_on_the_results": {"warnings": ["NbSb₂ has few states at its Fermi level, which its faces, strain or doping can therefore move, and it's calculated without spin–orbit coupling."]}, "run_times": ["structure search with the learned potential PET-MAD and D3 (172 atoms): 333 s on 16 vCPUs (Intel Xeon).", "r²SCAN+rVV10 relaxation of a slab in our DFT code, 7 runs (72 to 172 atoms): 110 to 1,130 s each on 16 vCPUs (AMD EPYC, Intel Xeon).", "r²SCAN+rVV10 single point of a slab in our DFT code, 3 runs (172 atoms): 484 to 611 s each on 60 vCPUs (AMD EPYC, Intel Xeon).", "r²SCAN+rVV10 single point of a slab in our DFT code, 4 runs (72 to 100 atoms): 182 to 557 s each on 16 vCPUs (Intel Xeon)."]}